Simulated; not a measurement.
{"formula": "Tl2ZnPdF6", "space_group": "P4/mmm", "property": "effective masses", "method": {"name": "r²SCAN without spin–orbit coupling or phonons, as the bare bands' conductivity masses, averaged over each edge's carriers at 300 K", "program": "The DFT code and BoltzTraP2 26.3.1"}, "notes": ["A carrier's mass is the harmonic mean over directions.", "The distance to the next band is the least at one k-point, among the states within 0.1 eV of the edge.", "Spin–orbit coupling on its heavy atoms can change the masses markedly.", "The moments are held in their order, which a real crystal may have lost at 300 K. Another order, even of nearly the same energy, can halve or double a heavy mass.", "Values are capped at 50 mₑ. A heavier mass is only rough, and the interpolation's noise can make it far too light.", "The remaining notes are on the crystal's structure and ground state.", "r²SCAN can choose the wrong magnetic order, or give one to a crystal that really has none."], "caution": "Some of these results are doubtful; see the notes after them.", "values": {"electron_mass_mₑ": 13, "electron_masses_by_direction_mₑ": {"in the ab plane": 9.4, "along c": "over 50"}, "electron_density_of_states_mass_mₑ": 17, "effective_density_of_conduction_states_at_300_K_per_cm3": 1.8e+21, "distance_to_the_next_conduction_band_of_its_spin_eV": 0.08, "hole_mass_mₑ": 0.79, "hole_masses_by_direction_mₑ": {"in the ab plane": 0.53, "along c": "over 50"}, "hole_density_of_states_mass_mₑ": 3.0, "effective_density_of_valence_states_at_300_K_per_cm3": 1.3e+20, "distance_to_the_next_valence_band_of_its_spin_eV": 0.28}, "structure": {"cell": {"a": 4.236, "c": 8.36}, "sites": [["Tl", "2g", 0, 0, 0.2445], ["Zn", "1c", 0.5, 0.5, 0], ["Pd", "1d", 0.5, 0.5, 0.5], ["F", "2e", 0, 0.5, 0.5], ["F", "2f", 0, 0.5, 0], ["F", "2h", 0.5, 0.5, 0.2362]], "relaxed_in": "r²SCAN", "starting_structure": "a calculated one, made by putting other elements into a structure from the Materials Project or the Crystallography Open Database and relaxing it with the learned potential PET-OMat"}, "ground_state": {"method": "r²SCAN", "program": "dft", "energy_above_hull_meV_per_atom": 8, "magnetic_order": "antiferromagnetic"}, "notes_on_the_results": {"notes": ["Electrons: 9.43 mₑ in the ab plane and 53 along c, with a harmonic mean of 13.0. Their density-of-states mass, with all bands and valleys, is 17.4 mₑ. At the edge's own wavevector, the next band of its spin lies 1.05 eV higher. Among the states within 0.1 eV of the edge, that vertical distance falls to about 0.08 eV.", "Holes: 0.53 mₑ in the ab plane and over 4800 along c, with a harmonic mean of 0.79. Their density-of-states mass, with all bands and valleys, is 2.98 mₑ. At the edge's own wavevector, the next band of its spin lies 0.54 eV lower. Among the states within 0.1 eV of the edge, that vertical distance falls to about 0.28 eV.", "HSE06 puts a band edge in another valley, so the masses may differ from these.", "The gap of these bands, 1.88 eV, is well under HSE06's, 3.59, so their edges may be other states than the real ones, or have other shapes.", "The magnetic cell is twice as large as the crystal's primitive cell. That folds the bands, so the next band can be the same one, brought from another wavevector.", "The remaining notes are on the crystal's structure and ground state.", "Without a U, the gap in r²SCAN of a compound with moments on an open d shell can be several times too narrow."], "on_the_method": {"known_error": "We have no test on magnets or on bands as narrow as its electrons', whose masses depend strongly on the functional, and whose real carriers often hop as small polarons."}}, "run_times": {"this_property": ["r²SCAN single point with band energies, 5 runs (20 atoms, 150 k-points, spin-polarised): from 9 s (bands at 30 k-points) to 60 s (bands at 320 k-points) on 16 vCPUs (Intel Xeon), summing to 2.9 min.", "BoltzTraP2, band interpolation and Boltzmann transport (20 atoms, 10 bands, 434 irreducible k-points): 6 s on 4 vCPUs (Intel Xeon).", "Together these used 47 vCPU-minutes."]}}